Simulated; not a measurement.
{"formula": "Na2NdYSe4", "space_group": "P2/m", "property": "band gap", "method": {"name": "HSE06, without phonons or spin–orbit coupling", "program": "our DFT code", "known_error": "In our tests on six semiconductors with 4f electrons in the core, HSE06's gap was narrower than the measured one, mostly an edge of absorption, by 0.35 eV on average and by up to 0.6."}, "notes": ["Real 4f levels can lie within the gap, and absorb light below it.", "Coordinates of k are in the reciprocal axes of the conventional cell.", "The remaining notes are on the crystal's structure and ground state.", "Nd is calculated as trivalent, with its 4f electrons held in the core, so their moment and levels are left out. Its PAW file is pslibrary's, regenerated with an added f projector that was set by agreement with VASP."], "values": {"band_gap_eV": 2.56, "gap_type": "direct", "valence_top_at": "Γ", "conduction_bottom_at": "Γ", "least_direct_gap_eV": 2.56}, "structure": {"cell": {"a": 7.243, "b": 4.181, "c": 7.287, "beta": 109.34}, "sites": [["Na", "1a", 0, 0, 0], ["Na", "1e", 0.5, 0.5, 0], ["Nd", "1f", 0, 0.5, 0.5], ["Y", "1g", 0.5, 0, 0.5], ["Se", "2m", 0.2533, 0, 0.7386], ["Se", "2n", 0.2619, 0.5, 0.2651]], "relaxed_in": "r²SCAN+rVV10", "starting_structure": "a calculated one from the Alexandria database"}, "ground_state": {"method": "r²SCAN+rVV10", "program": "our DFT code", "energy_above_hull_meV_per_atom": 4, "band_gap_eV": 2.11, "magnetic_order_without_4f_moments": "none"}, "notes_on_the_results": {"notes": ["The conduction bands are as low at the zone-boundary point k = (0.5, 0.5, −0.5), to within 0.01 eV."]}, "run_times": {"this_property": ["Our DFT code, HSE06 single point with band energies (8 atoms, 48 k-points, bands at 4 k-points): 77 s on 16 vCPUs (Intel Xeon)."]}}